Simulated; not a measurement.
{"formula": "MgCd3S4", "space_group": "P-43m", "property": "point defect", "of": {"defect": "In on Cd's site"}, "method": {"name": "r²SCAN+rVV10 supercell at one k-point, searched from several starting structures in PBEsol, corrected for its size, and set against HSE06's band edges", "program": "VASP 6.6.1, with our DFT code for the band edges and the permittivity, and pydefect 0.10.1 for the correction", "known_error": "Twenty donors' levels were 0.15 eV from measured ones on average, but the seven deeper than 0.1 eV were 0.4 off and the worst 1.4; formation energies were 0.5 eV off for Schottky and Frenkel pairs, nearly all in halides, and a like calculation of neutral oxygen vacancies was 0.8 eV off."}, "notes": ["Charges from +1 to −1 were calculated, in a supercell of 48 atoms whose images lie 10.0 Å apart. There, at one mean-value k-point, away from Γ, VASP relaxed eleven defect structures with PBEsol, and then, with r²SCAN+rVV10, the best at each charge that the defect held. A relaxation stops, often at its first step in the second functional, once it is predicted to gain under 4 meV more in the first or 8 meV in the second, and that gain is counted. One that runs out of steps may have up to 50 meV left. The size correction (after Kumagai and Oba) uses a static permittivity of 8.1.", "The remaining notes are on the crystal's structure and ground state.", "The gap in r²SCAN+rVV10 is typically 20 to 30% too narrow, by our tests."], "caution": "Some of these results are doubtful; see the notes after them.", "structure": {"cell": {"a": 5.798}, "sites": [["Mg", "1a", 0, 0, 0], ["Cd", "3c", 0, 0.5, 0.5], ["S", "4e", 0.2435, 0.2435, 0.2435]], "relaxed_in": "r²SCAN+rVV10", "starting_structure": "a calculated one from the Alexandria database"}, "values": {"host_band_gap_eV": 2.7, "stable_charges": [1, 0], "transition_levels": [{"charges": "+1/0", "above_valence_band_eV": 2.65, "below_conduction_band_eV": 0.04, "kind": "shallow donor"}], "formation_energy_with_fermi_level_at_valence_band_top_eV": {"+1": -1.83, "0": 0.82, "-1": 4.18}, "formation_energy_with_fermi_level_in_mid_gap_eV": -0.48, "growth_for_these_energies": {"favours_the_defect": "most", "chemical_potentials_from_elements_at_0_K_eV": {"In": 0.0, "Cd": -0.16}, "in_equilibrium_with": ["the phases into which the crystal would decompose, in its place", "solid CdS from the Materials Project", "solid InS from the Materials Project"]}}, "ground_state": {"method": "r²SCAN+rVV10", "program": "our DFT code", "energy_above_hull_meV_per_atom": 17, "magnetic_order": "none"}, "notes_on_the_results": {"notes": ["Aligned by the mean electrostatic potential, HSE06's valence-band top lies 0.38 eV below r²SCAN+rVV10's, and its conduction-band bottom 0.22 eV above r²SCAN+rVV10's, whose gap is 2.09 eV with the supercell's settings. Unless it is said below, a deep level stays put while those edges move, so its depth changes by that edge's shift.", "The level (+1/0) is shallow: no deeper state of its electron was found by a search that began in PBEsol, and a hydrogen-like model with a calculated band mass of 0.2 free-electron masses binds it by roughly 0.042 eV. No negative state was found to be stable in the gap (though the crossing (+1/−1) lies only 0.31 eV inside the conduction band).", "At a charge of +1, it has 4 S at 2.46 Å, where Cd had 4 S at 2.53 Å.", "At a charge of −1 it or the atoms near it can rearrange, but the best such structure that was found misses being stable by 0.66 eV where it comes nearest: it has 4 S at 2.74 to 3.20 Å and 2 Cd at 3.24 to 3.28 Å, where Cd had 4 S at 2.53 Å, and lies 1.0 Å off the site.", "These energies put the crystal 17 meV per atom above its competing phases of other formulas, which is within the functional's error, so it is taken as level with them, which narrows the chemical potentials' range or fixes them.", "With the Fermi level less than 1.83 eV above the valence-band top its energy is below zero, so it would form until it had pushed the Fermi level back.", "Only the nearest neighbours are listed, so longer bonds may be left out. HSE06 often makes so wide a gap too narrow, by a few tenths of an eV or, in the widest, by over 2 eV, so levels may lie further from one edge or both than is given, and one just inside the true gap may be missed. The edges' error also passes into the formation energies of charged states, and of those with a shallow or localised carrier."]}, "run_times": {"this_property": ["Our DFT code, r²SCAN single point, 2 runs (8 atoms): 6 s (54 k-points) and 8 s (256 k-points) on 4 vCPUs (AMD EPYC).", "Our DFT code, r²SCAN single point with band energies, 3 runs (8 atoms): from 7 s (54 k-points, bands at 2 k-points) to 9 s (54 k-points, bands at 19 k-points) on 4 vCPUs (AMD EPYC), summing to 24 s.", "Our DFT code, HSE06 single point (8 atoms, 54 k-points): 14 s on 16 vCPUs (AMD EPYC).", "Our DFT code, r²SCAN DFPT Γ-point phonons, permittivity and Born charges with their ground state (8 atoms, 5×5×5 k-mesh, further k-points of its own for the field's response): 25 s on 16 vCPUs (AMD EPYC).", "pydefect, finite-size charge corrections, 14 runs: 2 to 3 s each on 4 vCPUs (AMD EPYC), summing to 31 s.", "Its runs, timed or not, include those on the perfect crystal, and any on an element, but not those behind its hull of competing phases."]}}